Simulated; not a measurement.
{"film": "amorphous InGaZnO₄ (cooled at 3 K/ps)", "defect": "an oxygen vacancy", "method": "Plane-wave PAW DFT in VASP 6.6.1, with the potentials In_d, Ga_d_GW, Zn, O and H, at 450 eV, in a periodic amorphous cell of about 72 metal atoms, made self-consistent at the one k-point (¼, ¼, ¼). Each run begins with a rough one in PBEsol, which in a charged cell gives a BRMIX warning, as it starts from neutral atoms. Every run is a single point at a structure that r²SCAN relaxed in our DFT code, in a cell that a learned potential had quenched. A defect's structure is a minimum from a search about one site. It needn't be the lowest there, nor its charge the stable one. The cell has one defect for about 100 O, and a uniform background cancels any charge. Its O are matched to the perfect film's by the least movement, which also names any vacant site, and a distance from the defect is from the nearest of that site and its H. r²SCAN and LAK are meta-GGAs, and HSE06 is a screened hybrid. A quadrupole coupling, as NMR sees it, is C_Q = eQV_zz/h, where V_zz is the largest principal value in size of the electric field gradient at the nucleus, with the atoms at rest and no spin. η is that tensor's asymmetry, from 0 to 1, and near 1 the sign of C_Q means little. Q is 2.85783 for ²H, −25.58 for ¹⁷O, 772 for ¹¹⁵In, 107 for ⁷¹Ga and 122 for ⁶⁷Zn, in mb (Pyykkö, Mol. Phys. 116, 1328, 2018), the last good to 8%. The cores are frozen, so their polarisation is left out. The atoms described are any H, any hydroxyl's O, the nearest metal to any H on metal and, where electrons are trapped, the nearby metal or pair of metals whose spheres gain most s electrons in r²SCAN. Beside an H, those must also match the metals that hold the electrons in our DFT code. If that leaves no O or no metal, the most changed one is added, which is that within 4 Å whose 1s level the defect moves most, up or down. In, Ga and Zn count as bonded to O within 2.65, 2.35 and 2.5 Å, and to H within 2.45, 2.2 and 2.25, and H to O within 1.3.", "film's_making": "The film is modelled by 8 cubic, periodic and stoichiometric cells of 168 atoms, with no surface and no hydrogen of their own. A learned potential cooled each from a melt, at 3 K/ps from 1,900 to 700 K, at no pressure. r²SCAN relaxed the cells to zero pressure, though a cube keeps a shear stress of about 1 GPa, and aged them: it put a vacancy (neutral, and +2) or a proton at each O, or a hydride beside each metal atom, relaxed, undid that and relaxed again, and kept any form that was over 0.04 eV lower with no O–O or metal–metal bond. A wider search can still find lower ones. A sputtered or ALD film isn't made so, and its structure may differ.", "known_errors": "Against PySCF's r²SCAN with all electrons in 11 small molecules, the gradients at In, Ga and Zn were on average 10 to 12% too small with the usual potentials, and 2 to 4% with semicore ones, which free the next s and p shells. With either they were about 4% too small at O, and 3% too large at H. In four cells of amorphous InGaZnO₄, semicore potentials raised In's by 10%, Ga's by 9% and Zn's by 4%. No value here is corrected for that. In five defects' cells with the usual potentials, a cutoff of 600 eV or four k-points moved an element's in r²SCAN by under 1% on average. No larger cell was tried, and no second code has repeated a film.", "lab_check": "Against seven measured couplings of Zn, Ga and O in crystalline oxides and hydroxides, r²SCAN's median miss was 20%, which misses our bar of 15%, LAK's 20% and HSE06's 18%. r²SCAN's were 20 to 26% too small at three Ga, 43% at the one Zn, and up to 17% too large at three O. With semicore potentials, which we tried afterwards, its median miss was 18%. We found none at In or H, or in a film.", "series": "Quadrupole couplings: oxygen vacancies in amorphous InGaZnO₄ (cooled at 3 K/ps)", "cell": {"name": "cell 8, site 93", "atoms_with_no_defect": "In24 Ga24 Zn24 O96", "side_Å": 12.8, "film's_density_g/cm³": 5.88}, "charge": "0", "metals_about_the_vacant_site_in_the_perfect_film": "In2GaZn", "atoms_within_4_Å_of_the_defect_or_described_below,_by_their_numbers_in_this_cell,_xyz_in_Å": "the vacant site: 0.00 0.00 0.00; Ga 41: 0.98 -0.41 0.99; Zn 61: -0.08 1.76 0.14; In 15: -1.78 -0.44 0.76; O 161: 1.19 -1.95 0.01; In 5: 0.14 -1.41 -2.03; O 122: -1.70 -1.51 -1.05; O 144: 2.70 0.42 1.01; O 123: 2.04 -0.39 -2.15; O 139: 0.98 -0.69 2.80; O 153: 1.52 2.64 -0.80; O 163: 0.90 2.51 1.69; O 106: -1.72 0.98 2.51; O 82: -1.53 2.76 -0.60; Zn 51: 1.71 1.47 -2.35; O 107: -0.14 1.51 -2.93; O 87: -1.99 -1.82 2.38; Ga 40: 2.77 2.28 0.63; O 114: -3.60 0.50 0.49; Ga 45: -1.49 2.62 -2.50; Zn 67: -0.67 2.59 2.91; Ga 38: 1.50 -3.64 0.67", "nuclei": [{"nucleus": "¹⁷O of atom 107", "is": "the most changed O within 4 Å", "neighbours_(and_how_many_O_each_metal_has)": "Ga at 1.80 Å (4 O), Zn at 1.94 Å (4 O), Zn at 1.99 Å (5 O)", "from_the_defect_Å": 3.3, "in_the_perfect_film": "Ga at 1.83 Å (4 O), Zn at 1.98 Å (4 O), Zn at 2.04 Å (5 O), In at 2.63 Å (6 O)", "moved_from_there_Å": 0.11, "in_the_perfect_film_in_r²SCAN": {"C_Q_MHz": -4.3, "η": 0.35}, "C_Q_MHz": {"r²SCAN": -4.91, "LAK": -4.64, "HSE06": -5.09}, "η": {"r²SCAN": 0.44, "LAK": 0.42, "HSE06": 0.46}}, {"nucleus": "⁷¹Ga of atom 41", "is": "a metal with a share of the trapped electrons", "neighbours": "O at 1.83, 1.83 and 1.91 Å; nearest metal Zn at 2.57 Å", "from_the_defect_Å": 1.46, "in_the_perfect_film": "O at 1.78, 1.82, 1.85 and 1.89 Å; nearest metal Zn at 3.01 Å", "moved_from_there_Å": 0.42, "s_electrons_gained_in_r²SCAN": 0.06, "in_the_perfect_film_in_r²SCAN": {"C_Q_MHz": 16.2, "η": 0.83}, "C_Q_MHz": {"r²SCAN": 13.1, "LAK": 13.9, "HSE06": 14.1}, "η": {"r²SCAN": 0.9, "LAK": 0.71, "HSE06": 0.89}}, {"nucleus": "¹¹⁵In of atom 15", "is": "a metal with a share of the trapped electrons", "neighbours": "O at 2.06, 2.11, 2.14 and 2.25 Å; nearest metal Ga at 2.77 Å", "from_the_defect_Å": 1.98, "in_the_perfect_film": "O at 2.07, 2.09, 2.09, 2.16 and 2.26 Å; nearest metal Zn at 3.21 Å", "moved_from_there_Å": 0.23, "s_electrons_gained_in_r²SCAN": 0.05, "in_the_perfect_film_in_r²SCAN": {"C_Q_MHz": 151, "η": 0.94}, "C_Q_MHz": {"r²SCAN": 129, "LAK": 128, "HSE06": 138}, "η": {"r²SCAN": 0.55, "LAK": 0.53, "HSE06": 0.55}}], "other_atoms_within_4_Å": {"columns": "the atom (and its neighbours), its distance from the defect in Å, C_Q in MHz in the perfect film in r²SCAN, the same here in r²SCAN, LAK and HSE06, and η here in r²SCAN", "rows": ["Zn 61 (3 O, was 4 O) 1.76 21.4 20.2 21.0 21.1 0.79", "O 161 (InGa2) 2.28 4.45 4.76 4.42 5.00 0.61", "In 5 (5 O, was 6 O) 2.48 -244 -192 -189 -204 0.34", "O 122 (In2Zn) 2.50 5.16 5.85 5.33 6.11 0.35", "O 144 (InGa2Zn) 2.91 -2.03 3.09 2.96 3.25 0.30", "O 123 (InGaZn) 2.99 5.49 5.78 5.47 5.93 0.62", "O 139 (InGaZn, was InGa) 3.05 -4.27 3.57 3.25 3.80 0.75", "O 153 (Ga2Zn2) 3.15 2.84 3.08 2.98 3.17 0.70", "O 163 (InGaZn2) 3.16 2.34 2.88 2.66 3.04 0.22", "O 106 (In2Zn2) 3.19 -1.79 -1.72 -1.71 -1.74 0.65", "O 82 (GaZn3) 3.21 2.43 2.70 2.50 2.78 0.47", "Zn 51 (4 O) 3.26 16.4 14.3 14.5 14.5 0.32", "O 87 (In2GaZn) 3.60 3.89 3.11 2.89 3.22 0.62", "Ga 40 (5 O) 3.64 12.6 13.2 13.4 13.7 0.56", "O 114 (InGaZn) 3.66 2.99 3.16 2.96 -3.37 0.97", "Ga 45 (4 O) 3.91 -18.9 -20.9 -21.1 -21.9 0.29", "Zn 67 (4 O) 3.95 -16.7 -16.7 -17.0 -17.5 0.24", "Ga 38 (4 O) 4.00 -15.5 12.6 12.6 13.0 0.71"]}, "run_times": ["r²SCAN ground state, with core levels and field gradients, in VASP, 2 runs (167 to 168 atoms): 799 to 857 s each on 16 vCPUs (AMD EPYC, Intel Xeon).", "LAK ground state, with core levels and field gradients, in VASP (167 atoms): 726 s on 16 vCPUs (AMD EPYC).", "HSE06 ground state, with core levels and field gradients, in VASP (167 atoms): 2,905 s on 16 vCPUs (Intel Xeon)."]}